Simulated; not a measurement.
{"formula": "C8H9NOS", "space_group": "P-1", "property": "effective masses", "method": {"name": "r²SCAN+rVV10 without spin–orbit coupling or phonons, as the bare bands' conductivity masses, averaged over each edge's carriers at 300 K", "program": "The DFT code and BoltzTraP2 26.3.1"}, "notes": ["A carrier's mass is the harmonic mean over directions.", "The distance to the next band is the least at one k-point, among the states within 0.1 eV of the edge.", "Coordinates of k are in the reciprocal axes of the conventional cell.", "The remaining notes are on the crystal's structure and ground state.", "In a crystal of molecules, the gap in r²SCAN+rVV10 was typically 35 to 45% narrower than by G₀W₀ in our tests."], "values": {"electron_mass_mₑ": 6.4, "electron_masses_by_direction_mₑ": {"at 16° from c": 2.9, "at 24° from the normal to the bc plane": 14, "at 16° from [11−1]": 19}, "electron_density_of_states_mass_mₑ": 11, "effective_density_of_conduction_states_at_300_K_per_cm3": 9.6e+20, "conduction_bottom_at": "near k = (0.4, 0.3, 0.42)", "distance_to_the_next_conduction_band_eV": 0.07, "hole_mass_mₑ": 4.1, "hole_masses_by_direction_mₑ": {"at 8° from c": 1.8, "at 11° from the normal to the ac plane": 9.0, "at 13° from a": 16}, "hole_density_of_states_mass_mₑ": 6.3, "effective_density_of_valence_states_at_300_K_per_cm3": 3.9e+20, "valence_top_at": "zone-boundary point k = (0.5, 0.5, 0.5)", "distance_to_the_next_valence_band_eV": 0.18}, "structure": {"cell": {"a": 5.693, "b": 8.12, "c": 9.555, "alpha": 63.28, "beta": 76.71, "gamma": 83.33}, "sites": [["C", "2i", -0.0053, 0.2823, 0.4912], ["C", "2i", 0.0659, 0.2071, 0.228], ["C", "2i", 0.1458, 0.7039, 0.7337], ["C", "2i", 0.1803, 0.6665, 0.6017], ["C", "2i", 0.2047, 0.1923, 0.4524], ["C", "2i", 0.2408, 0.1541, 0.3215], ["C", "2i", 0.2858, 0.207, 0.9742], ["C", "2i", 0.3353, 0.6442, 0.1401], ["H", "2i", 0.0329, 0.9146, 0.903], ["H", "2i", 0.0315, 0.6891, 0.4059], ["H", "2i", 0.2808, 0.664, 0.8074], ["H", "2i", 0.2356, 0.5601, 0.1124], ["H", "2i", 0.2351, 0.77, 0.1321], ["H", "2i", 0.3441, 0.5966, 0.5716], ["H", "2i", 0.341, 0.1509, 0.5252], ["H", "2i", 0.4012, 0.0815, 0.2914], ["H", "2i", 0.3759, 0.5663, 0.2591], ["O", "2i", 0.4453, 0.3104, 0.979], ["N", "2i", 0.0959, 0.1647, 0.0958], ["S", "2i", 0.3116, 0.1423, 0.8275]], "relaxed_in": "r²SCAN+rVV10", "starting_structure": "a measured one from the Crystallography Open Database"}, "ground_state": {"method": "r²SCAN+rVV10", "program": "dft", "energy_above_hull_meV_per_atom": 189, "magnetic_order": "none"}, "notes_on_the_results": {"notes": ["The conduction band comes within 0.02 eV of its bottom at the zone-boundary point k = (0.5, 0.5, 0.5) too.", "The remaining notes are on the crystal's structure and ground state.", "Its volume ends 7% smaller than in the measured structure from which it began. The calculation leaves out thermal and zero-point expansion."], "on_the_method": {"known_error": "We have no test on crystals of molecules or on bands as narrow as its electrons' and holes', whose masses depend strongly on the functional, and whose real carriers often hop as small polarons."}}, "run_times": {"this_property": ["r²SCAN+rVV10 single point with band energies, 6 runs (40 atoms, 36 k-points): from 3 s (bands at 2 k-points) to 22 s (bands at 320 k-points) on 16 vCPUs, summing to 85 s.", "BoltzTraP2, band interpolation and Boltzmann transport (40 atoms, 7 bands, 472 irreducible k-points): 7 s on 4 vCPUs (AMD EPYC).", "Together these used 23 vCPU-minutes."]}}